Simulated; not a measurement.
{"series": "dissociative adsorption, as the crystal changes (reaction: H₂(g) → H* + H*; face: (111)B-2×2; cover of the other sites: none; at two atoms of one trimer (bare As and bare As))", "what_changes": "the crystal", "about": "These values are gathered from the members' own records, and the series may have further members that aren't given here. A pair of members is compared in the methods that have both. The methods disagree on it if two put it in opposite orders, each by more than any stated margin, and it's otherwise too close to tell if one is within that margin. Signs are counted likewise. A percentage is null where the mean size is within the margin. Agreement between methods doesn't show that they're right.", "quantities": [{"quantity": "the adsorption energy, in eV", "methods_and_checks": ["Plane-wave PAW DFT on slabs in the DFT code, with no zero-point terms. A learned potential proposed the structures, r²SCAN+rVV10 converged them, and any other method is a single point on those. This sort of step missed our check against measurements. Against 3 measured activation energies of hydrides' and HCl's sticking on Si(001) and Ge(001), with zero-point terms added and the lowest of our mechanisms for each, r²SCAN+rVV10 was off by 0.33 eV on average (98% of their mean size), and too low in each. On the same structures the error was 0.26 eV (77%) in HSE06-D3(BJ), 0.21 eV (62%) in rev-vdW-DF2, 0.19 eV (57%) in RPBE. An apparent activation energy of sticking is only a rough measure of the saddle's energy from the gas. RPBE has no dispersion term, so can put a state that dispersion binds, as it does a large adsorbed molecule, far too high. The methods' agreement is therefore also counted without it."], "members": [{"member": "GaAs", "r²SCAN+rVV10": -0.05, "HSE06-D3(BJ)": -0.08, "rev-vdW-DF2": -0.06, "RPBE": 0.0}, {"member": "InAs", "note": "Its own record lists a doubt.", "r²SCAN+rVV10": -0.02, "HSE06-D3(BJ)": -0.06, "rev-vdW-DF2": -0.03, "RPBE": 0.01}], "agreement": {"margin": 0.03, "all methods but RPBE": {"on_each_member's_sign": {"agree": 1, "disagree": 0, "too_close_to_tell": 1}, "on_each_pair's_order": {"agree": 0, "disagree": 0, "too_close_to_tell": 1}}, "all methods": {"on_each_member's_sign": {"agree": 0, "disagree": 0, "too_close_to_tell": 2}, "on_each_pair's_order": {"agree": 0, "disagree": 0, "too_close_to_tell": 1}}, "HSE06-D3(BJ) against r²SCAN+rVV10": {"on_each_member's_sign": {"agree": 1, "disagree": 0, "too_close_to_tell": 1}, "on_each_pair's_order": {"agree": 0, "disagree": 0, "too_close_to_tell": 1}, "mean_difference": -0.035, "mean_absolute_difference_as_percent_of_the_mean_size": 100.0, "mean_absolute_difference_in_changes_between_members_as_percent_of_their_mean_size": 33.3}, "rev-vdW-DF2 against r²SCAN+rVV10": {"on_each_member's_sign": {"agree": 1, "disagree": 0, "too_close_to_tell": 1}, "on_each_pair's_order": {"agree": 0, "disagree": 0, "too_close_to_tell": 1}, "mean_difference": -0.01, "mean_absolute_difference_as_percent_of_the_mean_size": 28.6, "mean_absolute_difference_in_changes_between_members_as_percent_of_their_mean_size": 0.0}, "RPBE against r²SCAN+rVV10": {"on_each_member's_sign": {"agree": 0, "disagree": 0, "too_close_to_tell": 2}, "on_each_pair's_order": {"agree": 0, "disagree": 0, "too_close_to_tell": 1}, "mean_difference": 0.04, "mean_absolute_difference_as_percent_of_the_mean_size": 114.3, "mean_absolute_difference_in_changes_between_members_as_percent_of_their_mean_size": 66.7}}}, {"quantity": "the reaction energy, in eV", "methods_and_checks": ["Plane-wave PAW DFT on slabs in the DFT code, with no zero-point terms. A learned potential proposed the structures, r²SCAN+rVV10 converged them, and any other method is a single point on those. This sort of step missed our check against measurements. Against 3 measured activation energies of hydrides' and HCl's sticking on Si(001) and Ge(001), with zero-point terms added and the lowest of our mechanisms for each, r²SCAN+rVV10 was off by 0.33 eV on average (98% of their mean size), and too low in each. On the same structures the error was 0.26 eV (77%) in HSE06-D3(BJ), 0.21 eV (62%) in rev-vdW-DF2, 0.19 eV (57%) in RPBE. An apparent activation energy of sticking is only a rough measure of the saddle's energy from the gas. RPBE has no dispersion term, so can put a state that dispersion binds, as it does a large adsorbed molecule, far too high. The methods' agreement is therefore also counted without it."], "members": [{"member": "GaAs", "r²SCAN+rVV10": 0.17, "HSE06-D3(BJ)": 0.08, "rev-vdW-DF2": 0.27, "RPBE": 0.46}, {"member": "InAs", "note": "Its own record lists a doubt.", "r²SCAN+rVV10": 0.02, "HSE06-D3(BJ)": -0.07, "rev-vdW-DF2": 0.14, "RPBE": 0.31}], "agreement": {"margin": 0.03, "all methods but RPBE": {"on_each_member's_sign": {"agree": 1, "disagree": 1}, "on_each_pair's_order": {"agree": 1, "disagree": 0}}, "all methods": {"on_each_member's_sign": {"agree": 1, "disagree": 1}, "on_each_pair's_order": {"agree": 1, "disagree": 0}}, "HSE06-D3(BJ) against r²SCAN+rVV10": {"on_each_member's_sign": {"agree": 1, "disagree": 0, "too_close_to_tell": 1}, "on_each_pair's_order": {"agree": 1, "disagree": 0}, "mean_difference": -0.09, "mean_absolute_difference_as_percent_of_the_mean_size": 94.7, "mean_absolute_difference_in_changes_between_members_as_percent_of_their_mean_size": 0.0}, "rev-vdW-DF2 against r²SCAN+rVV10": {"on_each_member's_sign": {"agree": 1, "disagree": 0, "too_close_to_tell": 1}, "on_each_pair's_order": {"agree": 1, "disagree": 0}, "mean_difference": 0.11, "mean_absolute_difference_as_percent_of_the_mean_size": 115.8, "mean_absolute_difference_in_changes_between_members_as_percent_of_their_mean_size": 13.3}, "RPBE against r²SCAN+rVV10": {"on_each_member's_sign": {"agree": 1, "disagree": 0, "too_close_to_tell": 1}, "on_each_pair's_order": {"agree": 1, "disagree": 0}, "mean_difference": 0.29, "mean_absolute_difference_as_percent_of_the_mean_size": 305.3, "mean_absolute_difference_in_changes_between_members_as_percent_of_their_mean_size": 0.0}}}]}